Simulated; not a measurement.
{"material": "amorphous Ti₆₃W₂₃B₁₄", "nominal_atomic_percent": {"B": 14.0, "Ti": 63.0, "W": 23.0}, "how_its_cells_were_made": "The learned potential PET-MAD-S 1.6 cooled 6 melts of about 100 atoms (starting temperature 4000 to 4400 K) at 110 to 120 K/ps, with its pressure corrected to DFT's, to 45% of their starting temperature, and then to 300 K in a few ps. VASP, in r²SCAN at one k-point, without spin, then relaxed each glass's atoms and volume at 0 K. So fast a quench leaves more disorder than a real glass has, and the composition may really crystallise or unmix.", "cell": "Number 4 of 6. One cell's values scatter about the glass's.", "atoms_in_the_cell": {"B": 14, "Ti": 63, "W": 23}, "structure": {"method": "A learned potential's quench, relaxed in r²SCAN by VASP.", "cubic_cell_side_angstrom": 11.533, "positions_angstrom": {"B": [[4.57, 1.61, 7.37], [2.59, 5.14, 6.29], [1.83, 8.16, 0.59], [10.84, 1.1, 4.44], [10.94, 10.23, 7.16], [4.24, 6.88, 9.79], [3.91, 4.68, 7.33], [10.54, 7.35, 2.26], [5.48, 4.39, 2.94], [10.09, 7.06, 9.8], [4.4, 10.08, 10.79], [7.37, 1.3, 11.21], [1.39, 3.57, 10.51], [3.93, 3.06, 8.2]], "Ti": [[3.86, 9.08, 6.32], [8.69, 8.96, 10.9], [6.27, 1.79, 4.85], [11.35, 2.8, 2.5], [11.05, 7.31, 4.42], [5.85, 3.57, 6.96], [2.38, 5.78, 10.89], [4.23, 8.59, 3.34], [4.13, 7.51, 0.53], [1.08, 6.12, 1.99], [4.48, 10.9, 8.52], [11.38, 0.02, 2.22], [6.0, 7.56, 5.27], [4.03, 2.78, 3.45], [10.03, 5.15, 8.2], [0.66, 6.92, 8.95], [10.17, 7.83, 7.1], [9.1, 2.67, 3.69], [7.18, 4.48, 4.42], [5.09, 0.62, 0.26], [6.38, 6.34, 10.87], [1.54, 4.43, 4.19], [8.07, 7.33, 8.76], [6.57, 9.17, 7.34], [1.09, 8.76, 2.67], [7.36, 4.73, 1.58], [8.72, 0.04, 3.81], [7.16, 9.15, 3.2], [6.56, 2.27, 2.08], [6.82, 0.69, 7.19], [0.02, 2.83, 6.07], [8.83, 10.45, 8.41], [10.0, 5.12, 2.07], [0.41, 1.62, 11.16], [9.11, 2.73, 0.55], [3.06, 2.86, 6.06], [4.91, 11.51, 2.94], [1.83, 4.28, 8.43], [3.59, 5.78, 2.76], [1.7, 10.11, 8.29], [7.51, 4.48, 8.8], [8.65, 1.83, 9.22], [7.51, 11.19, 1.37], [8.14, 6.02, 6.36], [8.63, 3.09, 6.51], [9.64, 0.53, 6.39], [9.59, 0.01, 11.16], [5.66, 1.86, 9.35], [11.04, 10.27, 4.63], [11.29, 4.76, 11.1], [1.03, 0.21, 6.27], [6.11, 6.67, 2.59], [3.05, 6.83, 7.81], [6.05, 10.49, 5.16], [2.27, 1.5, 8.35], [8.64, 9.31, 5.45], [1.61, 1.49, 4.02], [4.5, 5.23, 5.17], [4.46, 4.06, 0.92], [8.35, 7.43, 1.19], [1.06, 8.62, 6.21], [10.12, 4.82, 4.82], [2.6, 1.13, 1.5]], "W": [[6.63, 3.47, 11.05], [2.5, 10.43, 4.06], [4.64, 4.69, 9.51], [3.81, 0.3, 5.76], [5.6, 8.55, 9.6], [3.3, 2.63, 10.52], [8.56, 6.91, 3.7], [2.63, 0.01, 10.49], [8.87, 5.52, 10.81], [0.52, 10.12, 11.49], [1.83, 3.65, 1.28], [11.24, 0.35, 8.82], [3.12, 10.06, 1.17], [5.87, 9.29, 0.84], [2.46, 7.02, 4.85], [6.84, 10.93, 10.14], [5.62, 6.36, 7.8], [0.5, 5.84, 6.48], [11.25, 7.5, 0.19], [10.9, 9.15, 9.35], [2.69, 8.61, 10.09], [9.83, 9.46, 2.28], [11.09, 2.89, 8.88]]}}, "density": {"method": "The volume that VASP's r²SCAN gave after the learned potential's quench.", "known_error": "Against 31 measured amorphous metals it was 3% high on average, and its root-mean-square error in a change was 9%.", "g_per_cm3": 8.01}, "resistivity": {"method": "Calculated by the Kubo–Greenwood formula, in r²SCAN without spin, by our plane-wave PAW DFT code, at 500 eV on a shifted 3×3×3 mesh. The formula's delta function is broadened to a half-width of 0.1 eV at 1/e of its height. The conductivity is averaged over the axes. The structure is VASP's relaxed one, with no thermal motion, so the temperature enters only by the Fermi function. Spin–orbit coupling, localisation beyond the cell, and a real sample's impurities, voids and surfaces are left out.", "known_error": "It narrowly missed our bar on 93 measured amorphous metals with under 40% of Mn, Fe and Co. It was about 10% low on average, and the root-mean-square error of the logarithm was 26% (32% among films), against 53% for one constant. By a split made afterwards, the 71 that are based on transition metals give 21% against 28%, with 83% of clearly different pairs in the right order, where our bar is 85%. All ten that measure over 300 µΩ cm came out at 0.4 to 0.7 of that. Only one of the 93 held nitrogen, and none was a boride or phosphide of an early transition metal.", "at_300_k_microohm_cm": 179.0, "at_other_broadenings_microohm_cm": {"0.05 eV": 182.0, "0.2 eV": 175.0, "0.4 eV": 168.0}, "notes_on_the_results": {"cautions": ["Among the checked alloys that were calculated at 100 to 200 µΩ cm, one constant did as well as this method (22%), so a small difference from another such alloy may not be real."]}}, "density_of_states": {"method": "Our sums over the same levels, in r²SCAN without spin, by our plane-wave PAW DFT code, each broadened by exp(−x²/s²) with s = 0.15 eV, and counting both spins.", "known_error": "It wasn't checked against measurements. A measured Sommerfeld coefficient is larger than the bare one, by the electrons' coupling to vibrations and spins.", "at_the_fermi_level_per_ev_and_atom": 0.9}, "run_times": ["r²SCAN ground state and Kubo–Greenwood sums in our DFT code (100 atoms): 237 s on 16 vCPUs (AMD EPYC)."]}